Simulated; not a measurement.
{"formula": "YZn12", "space_group": "I4/mmm", "property": "relaxed structure and formation energy", "method": {"name": "r²SCAN", "program": "dft", "known_error": "On alloys and other crystals with few anions or none in our tests, it missed measured formation enthalpies by 0.05 eV per atom and volumes by 1.5% on average."}, "notes": ["A learned potential took the relaxation's first steps, and DFT finished it. No distortion of lower symmetry was looked for, except any that an order of spins or orbitals brings, so the crystal may be unstable against one.", "The hull is built from a list of measured and predicted phases of these elements, in the same method. Most of those were relaxed by a learned potential and then loosely by DFT, which in a few left the potential's cell as it was.", "In our tests the cohesive energies of 22 transition metals missed by 0.4 eV per atom on average, and a compound carries its elements' errors in proportion.", "The states at the Fermi level are averaged over about 0.1 eV.", "A label such as Zn1 counts that element's sites, in the structure's order.", "The formation energy is relative to hcp Y (ferromagnetic in r²SCAN, unlike the real metal; the moments lower it by about 40 meV per atom) and hcp Zn.", "Our list of phases has no other structure of this formula, so none was compared."], "values": {"formation_energy_eV_per_atom": -0.214, "energy_above_hull_meV_per_atom": 0, "cohesive_energy_eV_per_atom": 1.89, "band_gap_eV": 0.0, "states_at_fermi_level_per_eV_per_atom": 0.18, "unenhanced_sommerfeld_coefficient_mJ_per_K2_per_mol_of_atoms": 0.42, "density_g_per_cm3": 7.4, "volume_Å3_per_atom": 15.08, "magnetic_order": "none", "dimensions_of_bonding": 3, "is_polar": false, "nearest_neighbours_Å": {"Zn–Zn": 2.55, "Y–Zn": 3.11}, "neighbours": {"Y": "20 Zn (4 at 3.11, 8 at 3.19 and 8 at 3.35 Å)", "Zn1": "10 Zn (6 at 2.55 and 4 at 2.70 Å) and 2 Y at 3.35 Å [icosahedron]", "Zn2": "13 Zn at 2.55 to 3.12 Å and 1 Y at 3.11 Å", "Zn3": "10 Zn at 2.55 to 2.82 Å and 2 Y at 3.19 Å [distorted icosahedron]"}, "lowest_mixture_of_other_formulas": [{"formula": "YZn11", "space_group": "I4_1/amd", "share_of_atoms": 0.923, "formation_energy_eV_per_atom": -0.232, "structure_is_by_analogy": true}, {"formula": "Zn", "share_of_atoms": 0.077}], "energy_above_that_mixture_meV_per_atom": 0}, "measured": ["Measured at an unlisted temperature: a = 8.875 Å and c = 5.192 Å (Monatshefte für Chemie 96, 1496, 1965; COD 1527707). The relaxed volume is 4.1% smaller. In the measured cell, the relaxed fractional coordinates put every atom within 0.03 Å of its measured place.", "Measured: volume 15.73 Å³/atom (diffraction)."], "structure": {"cell": {"a": 8.769, "c": 5.099}, "sites": [["Y", "2a", 0, 0, 0], ["Zn", "8f", 0.25, 0.25, 0.25], ["Zn", "8i", 0.3546, 0, 0], ["Zn", "8j", 0.2821, 0.5, 0]], "relaxed_in": "r²SCAN", "before_relaxation": {"source": "a measured one from the Crystallography Open Database", "space_group": "I4/mmm", "cell": {"a": 8.875, "c": 5.192}, "sites": [["Y", "2a", 0, 0, 0], ["Zn", "8f", 0.25, 0.25, 0.25], ["Zn", "8i", 0.353, 0, 0], ["Zn", "8j", 0.285, 0.5, 0]]}}, "notes_on_the_results": {"notes": ["The relaxed crystal is itself among the listed phases, one from the Materials Project, and the Materials Project or the COD lists a sample in its space group.", "No lower state came from starting with parallel spins."]}, "run_times": {"relaxation_and_ground_state": ["r²SCAN single point, 5 runs (13 atoms): from 14 s (160 k-points, light settings) to 49 s (500 k-points) on 4 vCPUs (Intel Xeon), summing to 2.7 min.", "r²SCAN relaxation (13 atoms, 180 k-points, 5 steps): 40 s on 16 vCPUs (Intel Xeon).", "r²SCAN single point with band energies (13 atoms, 256 k-points, bands at 140 k-points): 16 s on 16 vCPUs (Intel Xeon).", "Together these used 26 vCPU-minutes."]}}